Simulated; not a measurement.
{"formula": "CuMg4O5", "space_group": "I4/mmm", "property": "band gap", "method": {"name": "HSE06, without phonons or spin–orbit coupling", "program": "dft", "known_error": "In our tests on nine magnetic oxides of copper, HSE06's gap was always wider than the measured one, by 1.4 eV on average."}, "notes": ["The least direct gap is taken within one spin.", "Coordinates of k are in the reciprocal axes of the conventional cell.", "The remaining notes are on the crystal's structure and ground state.", "Without a U, r²SCAN can turn an insulating oxide or halide with moments into a metal.", "r²SCAN can give a metal moments that are too large, or that the real one lacks, and can choose the wrong order."], "caution": "The crystal's structure or ground state is in some doubt; see the notes after the results.", "structure": {"cell": {"a": 2.984, "c": 20.876}, "sites": [["Cu", "2a", 0, 0, 0], ["Mg", "4e", 0, 0, 0.1999], ["Mg", "4e", 0, 0, 0.4019], ["O", "2b", 0, 0, 0.5], ["O", "4e", 0, 0, 0.0997], ["O", "4e", 0, 0, 0.3004]], "relaxed_in": "r²SCAN", "starting_structure": "a calculated one from the Materials Project"}, "values": {"band_gap_eV": 0.77, "gap_type": "indirect", "valence_top_at": "zone-boundary point k = (0.5, 0, 0.5)", "conduction_bottom_at": "Γ", "least_direct_gap_eV": 2.02, "least_direct_gap_at": "zone-boundary point k = (0.5, 0, 0.5)", "sizes_of_the_largest_moments_within_atomic_spheres_μB": {"Cu": 0.78}}, "ground_state": {"method": "r²SCAN", "program": "dft", "energy_above_hull_meV_per_atom": 38, "band_gap_eV": 0.0, "magnetic_order": "ferromagnetic", "kind_of_order_is_decided_in_this_method": false}, "notes_on_the_results": {"notes": ["Both edges belong to the minority spin.", "The structure was relaxed as a metal's, since r²SCAN leaves it no gap.", "The remaining notes are on the crystal's structure and ground state.", "Learned potentials relaxed some other structures of this formula and put them higher, and DFT didn't calculate them, so one may still be lower.", "The magnetic order is undecided, since the lowest states are too close to rank with confidence.", "The Cu ions lie on a symmetry axis and, by a rough count from the net moment, may have their d level partly filled, and no run started from a Jahn–Teller distortion that alternates from ion to ion. So r²SCAN could have missed a gap that needs such a distortion, or an order of the orbitals or charges."]}, "run_times": {"this_property": ["HSE06 single point with band energies, 2 runs (10 atoms, 243 k-points, spin-polarised): 40 s (bands at 5 k-points) and 47 s (bands at 6 k-points) on 16 vCPUs (AMD EPYC).", "PBEsol+U single point, 2 runs (10 atoms, 25 k-points, spin-polarised): 5 s each on 4 vCPUs (AMD EPYC).", "PBEsol+U search for the lowest filling of the orbitals (10 atoms, 25 k-points, spin-polarised, light settings): 2 s on 4 vCPUs (AMD EPYC).", "HSE06 single point with band energies (10 atoms, 243 k-points, bands at 6 k-points, spin-polarised): 1.9 min on 16 vCPUs (AMD EPYC).", "Together these used 55 vCPU-minutes."]}}